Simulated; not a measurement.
{"formula": "Al12Si", "space_group": "Im-3", "property": "electric field gradients and quadrupole couplings", "method": {"name": "r²SCAN", "program": "dft", "known_error": "In our tests on 74 crystals, 83 quadrupole couplings of various elements lay typically 10% from the measured ones, and within 25% four times in five, though small ones can be far off."}, "notes": ["The gradients are for atoms at rest. Vzz is the tensor's principal value of largest size. A coupling is the size of eQVzz/h, for the isotope's tabulated quadrupole moment Q (Stone, IAEA, INDC(NDS)-0833, 2021)."], "caution": "Some of these results are doubtful; see the notes after them.", "values": {"sites": {"Al": {"Vzz_1e21_V_per_m2": 0.3, "asymmetry": 0.68, "Vzz_axis": "at 12° to its shortest bond (to Si)", "isotope": "27Al", "quadrupole_coupling_size_MHz": 1.08, "highest_NQR_line_MHz": 0.302}, "Si": {"Vzz_1e21_V_per_m2": 0.0}}}, "structure": {"cell": {"a": 7.553}, "sites": [["Al", "24g", 0, 0.1865, 0.3074], ["Si", "2a", 0, 0, 0]], "relaxed_in": "r²SCAN", "starting_structure": "a calculated one from the Open Quantum Materials Database"}, "ground_state": {"method": "r²SCAN", "program": "dft", "energy_above_hull_meV_per_atom": 128, "magnetic_order": "none"}, "notes_on_the_results": {"notes": ["At Al, a coarser mesh of k-points changes the gradient by 16%.", "By Löwdin's projections, Al's p orbital along the axis of Vzz holds 0.66 electrons, and the two across it 0.68 each on average. These counts move charge from anions to cations, so they compare only between sites with like neighbours, and to about 0.03 electron. In our tests an imbalance of under 0.2 electron followed the gradient poorly."]}, "run_times": {"this_property": ["r²SCAN single point with electric field gradients (13 atoms, 864 k-points): 5 s on 16 vCPUs (AMD EPYC).", "r²SCAN single point with electric field gradients (13 atoms, 8×8×8 k-mesh): 7 s on 4 vCPUs (AMD EPYC).", "r²SCAN single point (13 atoms, 8×8×8 k-mesh): 9 s on 4 vCPUs (AMD EPYC).", "Together these used 2.4 vCPU-minutes."]}}